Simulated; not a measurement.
{"formula": "Ta2O5", "space_group": "Pbam", "property": "surface energy and band edges", "of": {"face": "(0 2 1)", "termination": "O, with TaO at 0.56 Å beneath it as cut"}, "method": {"name": "r²SCAN on a slab, with HSE06 for the band edges that are marked so", "program": "dft", "known_error": "In our tests on ten faces, ionisation energies were on average 0.4 eV off in HSE06 and 0.8 in r²SCAN, and up to 1.1 and 1.7 too low (MgO), and seven faces' affinities 0.3 and 0.4 eV off on average, and up to 0.9 and 1.2; the surface energy is untested."}, "notes": ["The band edges are the crystal's own, and leave out the face's states in the gap.", "The cut breaks 10.2 Ta–O (1.92 to 2.05 Å) bonds per nm², for the two new faces together.", "The slab is bare and stoichiometric. A learned potential (PET-OMat) chose its cut and starting positions, from which r²SCAN relaxed it, with its middle held. A reconstruction may have been missed.", "The values leave out spin–orbit coupling.", "The remaining notes are on the crystal's structure and ground state.", "In a wide-gap oxide of Ti, V, Nb, Ta, Mo or W, the gap in r²SCAN is typically 0 to 15% below the measured edge of absorption, by our tests."], "caution": "Some of these results are doubtful; see the notes after them.", "values": {"surface_energy_J_per_m2": 0.61, "ionisation_energy_eV": 9.17, "electron_affinity_eV": 5.61, "ionisation_energy_hse06_eV": 10.0, "electron_affinity_hse06_eV": 5.41, "gap_at_face_eV": 3.22, "filled_surface_states_above_valence_top_eV": 0.34, "tensile_surface_stress_averaged_over_directions_N_per_m": 0.5, "outer_atoms_move_out_from_slab_middle_A": {"O": 0.45}}, "measured": ["Measured on Ta2O5 (phase not stated): electron affinity 3.3 eV.", "Measured on Ta2O5 (phase not stated): electron affinity 3.2 eV."], "structure": {"cell": {"a": 5.603, "b": 12.125, "c": 3.563}, "sites": [["Ta", "4g", 0.1471, 0.1424, 0], ["O", "2a", 0, 0, 0], ["O", "4g", -0.1177, 0.2281, 0], ["O", "4h", 0.2364, 0.618, 0.5]], "relaxed_in": "r²SCAN", "starting_structure": "a calculated one from the Materials Project", "slab": {"atoms": 84, "thickness_A": 18.4, "surface_cell": {"a": 5.6, "b": 14.06, "gamma": 90.0}}}, "ground_state": {"method": "r²SCAN", "program": "dft", "energy_above_hull_meV_per_atom": 114, "magnetic_order": "none"}, "notes_on_the_results": {"notes": ["Relaxing forms new Ta–O bonds of 1.90 Å in place of severed ones.", "It moves O atoms by up to 2.6 Å, so the values are of a face that has rearranged, and may no longer end as it was cut.", "The surface stress isn't converged with thickness: a thinner slab gives 0.8 N/m.", "The remaining notes are on the crystal's structure and ground state.", "The crystal's relaxation moved far from the starting structure.", "The crystal lies 114 meV per atom above another structure of this formula, one built by analogy with a form of Nb₂O₅, in space group C2/c.", "Another structure of this formula, one from the Materials Project in space group C2/m, lies 101 meV per atom below the crystal."]}, "run_times": {"this_property": ["The learned potential PET-OMat, first guess at the structure, which DFT may not use (14 atoms): 5 s on 4 vCPUs (AMD EPYC).", "The learned potential PET-OMat, screening and relaxations of candidate slabs, 3 runs (at most 128 atoms): from 74 s (1 face) to 13 min (13 faces) on 16 vCPUs (AMD EPYC), summing to 17 min.", "r²SCAN relaxation in a fixed cell, 6 runs (cell with vacuum): from 37 s (56 atoms, 6 k-points, 8 steps) to 3.5 min (56 atoms, 10 k-points, 17 steps) on 16 vCPUs (Intel Xeon), summing to 8.1 min.", "r²SCAN single point, 5 runs (cell with vacuum): from 26 s (56 atoms, 8 k-points) to 72 s (84 atoms, 8 k-points) on 16 vCPUs (Intel Xeon), summing to 3.5 min.", "r²SCAN single point, 7 runs: from 15 s (14 atoms, 64 k-points) to 52 s (28 atoms, 12 k-points, cell with vacuum) on 4 vCPUs (Intel Xeon), summing to 3.2 min.", "r²SCAN single point with band energies, 3 runs (cell with vacuum): from 50 s (56 atoms, 12 k-points, bands at 23 k-points) to 97 s (84 atoms, 8 k-points, bands at 18 k-points) on 16 vCPUs (Intel Xeon), summing to 3.9 min.", "r²SCAN single point with band energies, 2 runs (14 atoms, bands at 1 k-point): 9 s (30 k-points) and 14 s (24 k-points) on 4 vCPUs (Intel Xeon).", "HSE06 single point with band energies (14 atoms, 24 k-points, bands at 1 k-point): 11 s on 16 vCPUs (Intel Xeon).", "HSE06 single point, 3 runs (cell with vacuum): from 47 s (28 atoms, 4 k-points) to 2.3 min (56 atoms, 3 k-points) on 16 vCPUs (Intel Xeon), summing to 4.2 min.", "Together these used 10 vCPU-hours.", "These runs were for 3 cuts of its faces together."]}}